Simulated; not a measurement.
{"fragment": "SiH3SiHSiH3", "formula": "Si3H7", "covered_by": "Me-amd*, 5 in the cell, or 3.2 a nm²", "abbreviations": {"Me-amd": "N,N'-dimethylacetamidinate, C4H9N2"}, "face": "CoSi(100)", "about": "Part of a network of reactions for the thermal atomic layer deposition of CoSi on itself. The slab was cut from the crystal at rev-vdW-DF2's lattice (a = 4.419 Å), and is 7.5 Å thick, with its lowest 50% of atoms held and Co and Si outermost. In rev-vdW-DF2 it had the lowest surface energy, by only 1 to 3%, of 29 endings of 6 low-index faces that aren't polar, each in its smallest cell, at chemical potentials midway between those of the film's equilibria with its two neighbouring solids. In rev-vdW-DF2's tests of this slab with Cl, CO and an adatom, a finer k-mesh than the energies' moved an energy of adsorption by up to 0.008 eV (0.5%), a wider cell (where the site was the same) by 0.005 eV (0.3%), and more held layers by 0.01 eV (0.7%), where the percentages are of those energies' mean size. The clean slab has no moment in rev-vdW-DF2, but r²SCAN+rVV10 has a magnetic state that is 20 meV an atom lower, which isn't used.", "method": "Plane-wave PAW DFT in our DFT code. rev-vdW-DF2 made the structures and vibrations, from starts that learned potentials proposed, and r²SCAN+rVV10, optB88-vdW and RPBE are single points on those structures. optB88-vdW is close kin to rev-vdW-DF2, so their agreement shows little. RPBE has no dispersion, so it binds large fragments too weakly, to the slab and to each other. A star marks what is adsorbed. Energies are electronic, with no zero-point energy unless they say so. PET-MAD ran with D3 dispersion. The slab is Co64Si64, with its lowest 64 atoms held, in a cell of 1.56 nm² by 25 Å, with a dipole correction. Its k-mesh is 2×2 shifted for structures and 2×2 shifted for energies, which are extrapolated from a Gaussian smearing of 0.2 eV. Each energy had a search for lower electronic states. rev-vdW-DF2's also tested for a magnet, and the other methods have spin only where it found one. In a bond or a structure the slab's atoms are marked (s) and the layer's (l), and z is from the slab's highest atom under the layer alone. Atoms count as bonded within 1.22 times the sum of their covalent radii plus 0.1 Å, and hollows of different stacking aren't told apart. Wavenumbers are with the slab held still, so by the reduced mass the stretch of a bond to one of its atoms is too low, by up to about half where that atom is much the lighter. The layer is held still too, so the stretch of a heavy atom's bond to one of its light atoms can be several times too low. The layer's copies are spectators, and whatever the equation names is added to them. Every structure has that same count, which stay whole on the slab but are arranged anew, and its energy is taken against the layer alone, as its own search arranged it, which needn't be the lowest way. What is added can squeeze the spectators into the rest of a small cell, which can cost more than on a wide face at this coverage. Only a metal atom that is added, bare or in a complex, may bond to spectators, and not if one of its ligands is their like. Any other bond to one counts as another species, and so as another step. Whether such a layer would form, or last at a process's temperature, isn't tested here.", "the_layer_alone_in_rev-vdW-DF2": {"copies_by_their_bonds": {"N to 1 Co; N to 1 Si": 5}}, "known_errors": ["Against 9 binding energies of H, O and small molecules on Ru, Rh and Ir, derived from measurements, the mean absolute error was 0.33 eV (29% of the mean size) in rev-vdW-DF2, 0.49 (43%) in r²SCAN+rVV10, 0.33 (29%) in optB88-vdW and 0.29 (25%) in RPBE. In rev-vdW-DF2, all of them were too strong. RPBE's error is mostly that of NH₃ and two alkanes, which it binds too weakly or not at all. In rev-vdW-DF2, 7 differences between them of over 0.2 eV (0.61 on average) were 25% off, and 100% had the right sign. So rev-vdW-DF2 missed our pass mark (0.2 eV and 25%, with differences under 50% off and 85% right in sign). Trends between faces are barely tested. No measured case had a halogen, a precursor or a large ligand, or was on Mo or a compound.", "That check is of clean faces. Among spectators only two values were checked, water's binding among O on Ru and CO's barrier to burning among O on Rh (with 0.44 of a layer, against the measured 0.5), and the mean absolute error was 0.18 eV (20% of the mean size) in rev-vdW-DF2, 0.33 (37%) in r²SCAN+rVV10, 0.18 (21%) in optB88-vdW and 0.27 (30%) in RPBE. These are too few for a pass.", "A lower arrangement may exist. A fragment that is no step's reactant has seldom had such a start.", "Of 161 random states and tops on covered faces, a search twice as long from another seed found one lower by over 0.1 eV for 29 (18%), by 1.12 eV at most, and only a higher one for 25. It found one for 1 of the 2 that had none.", "In 14 random cases with no spin in the narrower cells, VASP's r²SCAN+rVV10 gave the saddles' heights over their two ends within 0.008 eV of this program's on average (1.0% of their mean size), and 0.04 eV at worst."], "search": "The learned potential PET-MAD relaxed 72 starts, and then 32 changes to the lowest. Some were set aside, as it bonded to a spectator (9 starts); it broke up (7 starts); a spectator rose out of contact with the slab (4 starts); a spectator broke up (1 start). Another learned potential relaxed the lowest again. DFT relaxed 4 of the proposed structures.", "reaction": "3 SiH4(g) → SiH3SiHSiH3* + 2.5 H2(g)", "its_energy_eV": {"covered": {"rev-vdW-DF2": 0.22, "r²SCAN+rVV10": -0.05, "optB88-vdW": 0.26, "RPBE": 2.5, "range": "2.55 eV, 337% of their mean size (0.31 eV without RPBE)", "signs": "differ"}, "clean": {"rev-vdW-DF2": -3.5, "r²SCAN+rVV10": -3.95, "optB88-vdW": -3.07, "RPBE": -2.16}}, "rise_from_the_clean_face_eV": {"rev-vdW-DF2": 3.72, "r²SCAN+rVV10": 3.9, "optB88-vdW": 3.33, "RPBE": 4.67, "range": "1.34 eV, 34% of their mean size (0.57 eV without RPBE)", "signs": "agree"}, "in_rev-vdW-DF2": {"bonded": "Si to 1 Co and 1 Si; H to 1 Co", "bonded_on_the_clean_face": "Si to 1 Co and 1 Si; H to 1 Co (×3); Si to 2 Co and 3 Si; Si to 1 Co", "bonds_to_the_slab_Å": {"Si5–Si(s)": [2.31], "Si5–Co(s)": [2.38], "H6–Co(s)": [1.62]}, "own_bonds_Å": {"Si1–H2": 1.51, "Si1–H3": 1.49, "Si1–H4": 1.49, "Si1–Si5": 2.34, "Si5–H6": 1.66, "Si5–Si7": 2.36, "Si7–H8": 1.51, "Si7–H9": 1.51, "Si7–H10": 1.5}, "bader_charge_e": -0.34, "bader_charges_e": {"Si1": 1.8, "Si5": 0.52, "Si7": 1.78}, "work_function_eV": {"the_layer_alone": 2.56, "with_it": 2.96}, "wavenumbers_cm-1": "83 90 115 139 146 188 221 245 279 386 425 449 468 499 539 558 839 858 883 906 918 929 1147 1509 2039 2062 2080 2154 2170 2180", "to_the_nearest_spectators_Å": ["H10–H(l) 2.01", "H4–H(l) 2.09", "H3–H(l) 2.09"], "structure_Å": "Si1 0.00 0.00 2.70; H2 0.15 -0.14 4.20; H3 1.31 0.52 2.21; H4 -1.01 1.08 2.51; Si5 -0.66 -2.06 1.81; H6 0.73 -2.91 1.46; Si7 -1.49 -2.82 3.89; H8 -2.29 -1.67 4.44; H9 -0.45 -3.12 4.93; H10 -2.42 -3.99 3.90; Si(s) -1.87 -2.02 -0.16; Co(s) 0.37 -2.99 -0.12; H(l) -3.27 -5.63 3.10; H(l) -2.76 0.39 1.61; H(l) 1.76 2.43 2.92"}, "notes": ["Some of the clean face's values are from a cell of another width."], "run_times": ["a search for a fragment's layers with the learned potential PET-MAD (248 atoms): 10,028 s on 16 vCPUs (AMD EPYC).", "anneals by molecular dynamics, and relaxations with a learned potential, and not DFT (203 atoms): 44 s on one shared H100.", "relaxations with a learned potential, and not DFT, 2 runs (203 to 213 atoms): 2 s each on one shared H100.", "rev-vdW-DF2 relaxation of a slab in our DFT code, 8 runs (203 to 213 atoms): 251 to 914 s each on 16 vCPUs (AMD EPYC, Intel Xeon).", "rev-vdW-DF2 single point on a slab in our DFT code, with a search for lower electronic states, 5 runs (203 to 213 atoms): 195 to 2,764 s each on 16 vCPUs (AMD EPYC, Intel Xeon).", "a search for a fragment's poses with the learned potential PET-MAD (138 atoms): 838 s on 16 vCPUs (AMD EPYC).", "a search for a fragment's poses among spectators with the learned potential PET-MAD (213 atoms): 1,560 s on 16 vCPUs (AMD EPYC).", "r²SCAN+rVV10 single point on a slab in our DFT code, with a search for lower electronic states, 2 runs (203 to 213 atoms): 256 to 494 s each on 16 vCPUs (AMD EPYC, Intel Xeon).", "optB88-vdW single point on a slab in our DFT code, with a search for lower electronic states, 2 runs (203 to 213 atoms): 55 to 58 s each on 16 vCPUs (AMD EPYC).", "RPBE single point on a slab in our DFT code, with a search for lower electronic states, 2 runs (203 to 213 atoms): 40 to 112 s each on 16 vCPUs (AMD EPYC, Intel Xeon).", "rev-vdW-DF2 force constants of an adsorbate by finite differences in our DFT code, 2 runs (213 atoms): 957 to 2,610 s each on 16 vCPUs (Intel Xeon)."]}